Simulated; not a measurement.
{"formula": "KEu2CuS6", "space_group": "Fddd", "property": "magnetic moments under pressure", "method": {"name": "r²SCAN, from cells of slightly less and more volume with the shape and atoms relaxed, at 0 K", "program": "dft", "known_error": "In our tests of r²SCAN on three strongly magnetic metals, the net moment's fall with pressure was within 12% of the measured one in two of them, but three times too small in YFe₂, and in 29 crystals whose d ln m/d ln V was 1 or more, another meta-GGA found no magnetic order in half, and typically differed by a factor of two in the rest."}, "notes": ["The remaining notes are on the crystal's structure and ground state.", "r²SCAN can make the volume of a compound of divalent Eu 5% too small.", "r²SCAN can choose the wrong magnetic order in a metal."], "caution": "The crystal's structure or ground state is in some doubt; see the notes after the results.", "values": {"log_moment_slope_with_log_volume": 0.09, "hydrostatic_bulk_modulus_GPa": 25.0}, "structure": {"origin_choice": 2, "cell": {"a": 8.254, "b": 11.014, "c": 42.484}, "sites": [["K", "16f", 0.125, 0.3622, 0.125], ["Eu", "16g", 0.125, 0.125, 0.0293], ["Eu", "16g", 0.125, 0.125, 0.5349], ["Cu", "16g", 0.125, 0.125, 0.4579], ["S", "32h", 0.1126, 0.3735, 0.015], ["S", "32h", 0.1105, 0.2907, 0.3236], ["S", "32h", 0.1049, 0.2739, 0.831]], "relaxed_in": "r²SCAN", "starting_structure": "a calculated one from the Materials Project"}, "ground_state": {"method": "r²SCAN", "program": "dft", "energy_above_hull_meV_per_atom": 34, "magnetic_order": "ferromagnetic", "kind_of_order_is_decided_in_this_method": false}, "notes_on_the_results": {"notes": ["With 2% less and more volume (steps of 0.02 in ln V), and the shape and atoms relaxed, in the same magnetic order, the pressure changes by +0.53 and −0.47 GPa, which is a bulk modulus of 25.0 GPa. Each 1% of volume changes a by 0.24%, b by 0.26% and c by 0.50%.", "The integral of the spin density's size, which is 1.43 μB per atom, changes by −0.17% when squeezed and by +0.18% when stretched, so d ln m/d ln V is 0.09. The net moment doesn't change.", "The remaining notes are on the crystal's structure and ground state.", "The magnetic order is undecided, since the lowest states are too close to rank with confidence.", "r²SCAN puts europium's filled 4f states too high, which often closes a gap, and then makes its magnetic order unreliable. In that functional the crystal's electrons nearly fill whole bands, so the real one may well be a semiconductor."]}, "run_times": {"this_property": ["r²SCAN relaxation in a fixed cell, 8 runs (40 atoms, 96 k-points, spin-polarised): from 2.0 min (2 steps) to 6.5 min (6 steps) on 16 vCPUs, summing to 32 min."]}}